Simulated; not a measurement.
{"formula": "HgGa4Sb4Te", "space_group": "R3m", "property": "point defect", "of": {"defect": "Ga vacancy", "site": ["Ga", "3a", 0, 0, 0.196]}, "method": {"name": "r²SCAN+rVV10 supercell at one k-point, searched from several starting structures in PBEsol, corrected for its size, and set against HSE06's band edges", "program": "VASP 6.6.1, with our DFT code for the band edges and the permittivity, and pydefect 0.10.1 for the correction"}, "notes": ["Only the nearest neighbours are listed, so longer bonds may be left out.", "The remaining notes are on the crystal's structure and ground state.", "Without spin–orbit coupling, a narrow gap in r²SCAN+rVV10 of a compound of Sb, Te, Hg or Tl can be too wide as well as too narrow.", "With spin–orbit coupling a gap in r²SCAN+rVV10 is usually too narrow, so it needn't be nearer the real one than the gap without."], "caution": "Some of these results are doubtful; see the notes after them.", "structure": {"cell": {"a": 4.352, "c": 54.059}, "sites": [["Hg", "3a", 0, 0, 0], ["Ga", "3a", 0, 0, 0.196], ["Ga", "3a", 0, 0, 0.3993], ["Ga", "3a", 0, 0, 0.594], ["Ga", "3a", 0, 0, 0.7976], ["Sb", "3a", 0, 0, 0.0502], ["Sb", "3a", 0, 0, 0.245], ["Sb", "3a", 0, 0, 0.4483], ["Sb", "3a", 0, 0, 0.8466], ["Te", "3a", 0, 0, 0.6425]], "relaxed_in": "r²SCAN+rVV10", "starting_structure": "a calculated one, made by putting other elements into a structure from the Materials Project or the Crystallography Open Database and relaxing it with the learned potential PET-OMat"}, "values": {"host_band_gap_eV": 0.57, "stable_charges": [0, -1, -2, -3], "transition_levels": [{"charges": "0/-1", "above_valence_band_eV": 0.02, "below_conduction_band_eV": 0.55, "kind": "shallow acceptor"}, {"charges": "-1/-2", "above_valence_band_eV": 0.14, "below_conduction_band_eV": 0.43}, {"charges": "-2/-3", "above_valence_band_eV": 0.39, "below_conduction_band_eV": 0.19}], "formation_energy_with_fermi_level_at_valence_band_top_eV": {"+1": 2.59, "0": 2.21, "-1": 2.23, "-2": 2.38, "-3": 2.76}, "formation_energy_with_fermi_level_in_mid_gap_eV": 1.8, "growth_for_these_energies": {"favours_the_defect": "most", "chemical_potentials_from_elements_at_0_K_eV": {"Ga": -0.41}, "in_equilibrium_with": ["the phases into which the crystal would decompose, in its place", "elemental Sb", "solid GaSb from the Materials Project"]}, "unpaired_electrons": {"-1": 0, "-2": 1, "-3": 0}}, "ground_state": {"method": "r²SCAN+rVV10", "program": "our DFT code", "energy_above_hull_meV_per_atom": 15, "magnetic_order": "none"}, "notes_on_the_results": {"notes": ["Charges from +1 to −3 were calculated, in a supercell of 70 atoms whose images lie 11.5 Å apart. There, at one mean-value k-point, away from Γ, VASP relaxed 23 defect structures with PBEsol, and then, with r²SCAN+rVV10, the best at each charge that the defect held. A relaxation stops, often at its first step in the second functional, once it is predicted to gain under 4 meV more in the first or 8 meV in the second, and that gain is counted. One that runs out of steps may have up to 50 meV left. The size correction (after Kumagai and Oba) uses a static permittivity of 15.3 to 15.4 by axis, from our DFT code's perturbation theory with r²SCAN. That functional gives this crystal a direct gap of only 0.22 eV, so the permittivity is a rough one, from a coarse k-mesh that avoids the points of high symmetry. Of three sites it is on the one that is lowest at a charge of −3, by 0.13 and 0.17 eV in PBEsol. Its other charges were started only there, and on another site its levels may differ. Of the four sites that Ga has, only three were calculated.", "Aligned by the mean electrostatic potential, HSE06's valence-band top lies 0.16 eV below r²SCAN+rVV10's, and its conduction-band bottom 0.22 eV above r²SCAN+rVV10's, whose gap is 0.20 eV with the supercell's settings. Spin–orbit coupling is left out, and may narrow that gap by up to a few tenths of an eV. Unless it is said below, a deep level stays put while those edges move, so its depth changes by that edge's shift.", "The level (0/−1) is shallow: no deeper state of its hole was found by a search that began in PBEsol, and a hydrogen-like model with a calculated band mass of 0.36 free-electron masses binds it by roughly 0.021 eV. No positive state was found to be stable in the gap (though the crossing (+1/−1) lies only 0.18 eV inside the valence band). At a charge of −1 and −2 the hole has a wide orbital made of the band's own states, so that hole's energy is counted from the valence-band top, and moves with it from r²SCAN to HSE06.", "At a charge of −3, its 4 nearest Sb (at first 2.66 Å away) move about 0.35 Å inwards. At a charge of −2, with one unpaired electron and 36% of the atoms' spin on three Sb, its 4 nearest Sb (at first 2.66 Å away) move about 0.35 Å inwards. At a charge of −1, its 4 nearest Sb (at first 2.66 Å away) move about 0.3 Å inwards.", "At a charge of +1 it or the atoms near it can rearrange, but the best such structure that was found misses being stable by 0.38 eV where it comes nearest: one Sb atom nearby moves 2.3 Å, into the empty site, and then has 3 Sb at 2.86 to 2.89 Å.", "These energies put the crystal 15 meV per atom above its competing phases of other formulas, which is within the functional's error, so it is taken as level with them, which narrows the chemical potentials' range or fixes them.", "The following capture's numbers are only for information, and aren't settled, since a carrier has a wide orbital, which so small a cell confines. At a charge of −3 the defect can capture a hole from the valence-band top, which frees 0.39 eV. The atoms then move, by 1.9 amu^½ Å in mass-weighted distance, and give 0.06 eV to phonons, so the emission peaks at 0.32 eV. They relax too little within the cell for the phonons' energy to be told from noise, but by a classical estimate the band is 0.13 eV wide at half its height at 300 K. As it came, that energy is 18 meV, for a Huang–Rhys factor of 3.4, which is only for information. The two states' parabolas cross 0.42 eV up, which is the classical barrier to capture without light. Any error in HSE06's gap passes into these energies.", "At a charge of −1 or above, the vacancy's holes can bond the anions around it in many ways. So further starting structures brought those anions together, or moved one towards the empty site. The most promising new structures, if any, were also relaxed in r²SCAN+rVV10, and count where it finds them clearly lower. A still lower one isn't ruled out. That near the conduction-band bottom, and at so high a charge, (−2/−3) may not lie in the gap at all, given the error of the correction for the cell's size."], "on_the_method": {"known_error": "This sort of defect wasn't checked systematically, but donors' levels deeper than 0.1 eV were 0.4 eV from measured ones on average, and anion vacancies' 0.6 eV; formation energies were 0.5 eV off for Schottky and Frenkel pairs, nearly all in halides, and a like calculation of neutral oxygen vacancies was 0.8 eV off."}}, "run_times": {"this_property": ["Our DFT code, r²SCAN single point, 2 runs (10 atoms): 8 s (49 k-points) and 14 s (169 k-points) on 4 vCPUs (AMD EPYC).", "Our DFT code, r²SCAN single point with band energies, 3 runs (10 atoms, 100 k-points): from 12 s (bands at 3 k-points) to 18 s (bands at 55 k-points) on 4 vCPUs (AMD EPYC), summing to 47 s.", "Our DFT code, HSE06 single point with band energies, 2 runs (10 atoms, 64 k-points, bands at 3 k-points): 2.3 to 2.4 min each on 16 vCPUs (AMD EPYC).", "Our DFT code, r²SCAN single point with band energies (10 atoms, 100 k-points, bands at 4 k-points): 12 s on 4 vCPUs (Intel Xeon 6975P-C).", "Our DFT code, r²SCAN DFPT permittivity and Born charges with their ground state (10 atoms, 25 k-points): 5.8 min on 4 vCPUs (AMD EPYC 9R45).", "Our DFT code, r²SCAN DFPT Γ-point phonons with their ground state (10 atoms, 25 k-points): 52 min on 4 vCPUs (Intel Xeon 6975P-C).", "pydefect, finite-size charge corrections, 27 runs: 2 to 3 s each on 4 vCPUs, summing to 56 s.", "Its runs, timed or not, include those on the perfect crystal, and any on an element, but not those behind its hull of competing phases."]}}